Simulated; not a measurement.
{"formula": "Sc2Ir2Ga3", "space_group": "C2/m", "property": "electric field gradients and quadrupole couplings", "method": {"name": "r²SCAN", "program": "dft", "known_error": "These runs use's own PAW data, which differ from the ground state's."}, "notes": ["The gradients are for atoms at rest. Vzz is the tensor's principal value of largest size. A coupling is the size of eQVzz/h, for the isotope's tabulated quadrupole moment Q (Stone, IAEA, INDC(NDS)-0833, 2021). A site's number counts its element's sites in the structure's order.", "Spin–orbit coupling is left out, which can move the gradients at and beside Ir. In our tests it moved some heavy elements' by next to nothing, and Bi's in Bi₂Se₃ by over half."], "caution": "Some of these results are doubtful; see the notes after them.", "values": {"sites": {"Sc": {"Vzz_1e21_V_per_m2": -3.59, "asymmetry": 0.37, "isotope": "45Sc", "quadrupole_coupling_size_MHz": 19.1, "highest_NQR_line_MHz": 4.03}, "Ir": {"Vzz_1e21_V_per_m2": 14.9, "asymmetry": 0.82, "Vzz_axis": "at 89° to its shortest bond (to Ga)", "isotope": "191Ir", "quadrupole_coupling_size_MHz": 294, "highest_NQR_line_MHz": 162}, "Ga1": {"Vzz_1e21_V_per_m2": 15.7, "asymmetry": 0.69, "isotope": "69Ga", "quadrupole_coupling_size_MHz": 65.1, "highest_NQR_line_MHz": 35.0}, "Ga2": {"Vzz_1e21_V_per_m2": -5.7, "asymmetry": 0.56, "isotope": "69Ga", "quadrupole_coupling_size_MHz": 23.6, "highest_NQR_line_MHz": 12.4}}}, "structure": {"cell": {"a": 9.414, "b": 4.106, "c": 6.583, "beta": 111.03}, "sites": [["Sc", "4i", 0.3452, 0, 0.2189], ["Ir", "4i", 0.3611, 0, 0.7999], ["Ga", "2a", 0, 0, 0], ["Ga", "4i", 0.1269, 0, 0.4512]], "relaxed_in": "r²SCAN", "starting_structure": "a calculated one from the Alexandria database"}, "ground_state": {"method": "r²SCAN", "program": "dft", "energy_above_hull_meV_per_atom": 35, "magnetic_order": "none"}, "notes_on_the_results": {"notes": ["By Löwdin's projections in the DFT code, Ir's d orbitals hold 8.13 electrons, and dxy + dx²−y² − (dxz + dyz)/2 − dz² is −0.09, with z along the axis of Vzz. These counts move charge from anions to cations, so they compare only between sites with like neighbours, and to about 0.03 electron. A positive imbalance makes Vzz more positive, but uneven p orbitals, which aren't counted, often outweigh it.", "The gradient at Ir is less sure than the known error says.", "At Sc, Ga1 and Ga2, a coarser mesh of k-points may change the gradient by up to a quarter, or by 0.04 × 10²¹ V/m² where it is small.", "Where the asymmetry is near 1, Vzz's sign and axis say little."]}, "run_times": {"this_property": ["r²SCAN single point with electric field gradients (7 atoms, 3,520 k-points): 68 s on 16 vCPUs (Intel Xeon).", "r²SCAN single point with electric field gradients on a coarser k-mesh as a check (7 atoms, 1,764 k-points): 84 s on 4 vCPUs (Intel Xeon).", "r²SCAN single point (7 atoms, 800 k-points): 14 s on 16 vCPUs (AMD EPYC).", "Together these used 27 vCPU-minutes."]}}